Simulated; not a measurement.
{"title": "InCH₃(g) → InCH₃*, on GaP(001)-2×4 with mixed dimers", "sort": "adsorption of a growth species", "process": "epitaxy on GaP from the vapour, or its doping, pretreatment or contamination", "equation": "InCH₃(g) → InCH₃*", "surface": "GaP(001)-2×4 with mixed dimers: one Ga–P dimer on a whole layer of paired Ga atoms. It is clean. In the equation, * marks a group on the surface.", "molecules": ["monomethylindium"], "series": [{"series": "adsorption of a growth species, as the reaction changes (crystal: GaP; face: (001)-2×4 with mixed dimers; cover: none)", "what_changes": "the reaction", "here": "InCH₃(g) → InCH₃*"}, {"series": "adsorption of a growth species, as the crystal changes (reaction: InCH₃(g) → InCH₃*; face: (001)-2×4 with mixed dimers; cover: none)", "what_changes": "the crystal", "here": "GaP"}, {"series": "adsorption of a growth species, as the face changes (reaction: InCH₃(g) → InCH₃*; crystal: GaP; cover: none)", "what_changes": "the face", "here": "(001)-2×4 with mixed dimers"}], "method": {"slab": "The slab has 7 atomic layers, and was built at the bulk's r²SCAN+rVV10 lattice constants. Its lowest two layers are held, as is the underside's ending of H on three dangling bonds in four. The top's reconstruction and cover were chosen, and weren't tested against others. For this record DFT relaxed all but the 56 held atoms of the slab's 124 (Ga₅₀P₅₀H₂₄), in a periodic cell of 15.38 by 15.38 Å at 90° (2.36 nm²) that is 27.5 Å high. Any DFT that went into making the slab beforehand, as for its lattice constants, was done in our DFT code, another plane-wave PAW code.", "dft": "Plane-wave PAW DFT in VASP 6.6.1, with a cutoff of 500 eV, the single k-point (0.25, 0.25), Gaussian smearing of 0.02 eV and a dipole correction. Each gas is one molecule in a box, at the same cutoff. The PAW datasets are VASP's C_GW_new, Ga_d, H_GW, In_d and P_h, whose projectors are applied in real space on slabs. Structures were converged on r²SCAN+rVV10's own forces, to 0.03 eV/Å unless a doubt says otherwise, by our optimiser, in which a learned potential only chooses the next point. Each energy is then a single point from a fresh start, with its total moment held at a whole number. Where a closed shell on a slab had orbitals that polarise easily, or a narrow gap, a start with opposed moments was tried too, and a triplet if that won, if the gap was narrow or, in r²SCAN+rVV10, if one atom had filled and empty levels close together. A molecule with a small gap was tried at other total moments. Other methods began from r²SCAN+rVV10's moments, and on a slab kept an open shell's total. The lowest state is given, and that search can miss a lower one. The values in HSE06-D3(BJ), rev-vdW-DF2 and RPBE are such single points on r²SCAN+rVV10's structures, and not those methods' own minima or saddles. RPBE has no dispersion term, so can put a state that dispersion binds, as it does a large adsorbed molecule, far too high. Short launches in RPBE start each run, seed its spins, and print the charges of r²SCAN+rVV10's orbitals, which they then hold still. Their energies and forces, of which VASP can warn, aren't used.", "search": "Where a state's sites or forms were searched, that was done with the potential PET-MAD (PET-MAD-S 1.6, learned from r²SCAN without spin), with D3(BJ) added. DFT relaxed the lowest few, and its lowest is given, passing over any that were seen to have split or swapped atoms. A lower form may exist."}, "known_errors": ["This sort of step hasn't been checked against measurements. Where 17 of our saddles' energies from the gas were set against experiments, mostly for small molecules on silicon and metals, r²SCAN+rVV10 was off by 0.38 eV on average (70% of their mean size), and too low in 16. On the same structures the error was 0.30 eV (55%) in rev-vdW-DF2, 0.28 eV (51%) in RPBE. These checks, and any counts of repeated searches, are from calculations in our DFT code, another code. On our DFT code's structures for 81 cases, VASP's barriers and energies differed from that code's by a mean 0.016 eV in r²SCAN+rVV10 (1.4% of their mean size), by 0.009 eV or less in HSE06-D3(BJ) and RPBE (under 1%), and by 0.031 eV in rev-vdW-DF2 (3%). In the 38 quickest of 64 cases that were repeated whole, r²SCAN+rVV10's values differed by a median 0.013 eV (1%). But three of those searches ended with another path or site, and had values up to fourfold, or 1.5 eV, apart.", "In our DFT code, a finer k-mesh moved barriers and reaction energies by under 0.01 eV on average (under 1%), and by 0.17 eV at most.", "Energies are electronic ones, extrapolated to no smearing, with no zero-point, thermal or entropy terms and no spin–orbit coupling. They hold for this slab and coverage, and the slab's size wasn't varied for this case."], "doubts": ["Some of these results are doubtful; see the notes after them."], "values": [{"quantity": "adsorption energy", "definition": "The energy with the molecule in the lowest place that was found, less that of the surface and the molecule apart, so it's negative where it binds. No path from the gas was calculated.", "eV": {"r²SCAN+rVV10": -1.75, "HSE06-D3(BJ)": -1.78, "rev-vdW-DF2": -1.43, "RPBE": -0.92}, "agreement": "The slab's 3 methods with dispersion agree on the sign, and span 0.35 eV, or 20% of r²SCAN+rVV10's value. RPBE, without dispersion, has the same sign as r²SCAN+rVV10."}], "notes": ["HSE06-D3(BJ)'s exact exchange is on VASP's coarser grid (PRECFOCK = Fast). "], "states": {"about": "All of these are r²SCAN+rVV10's, unless a key names another method. An atom's number is its place in the cell, and a bonded neighbour is any atom within about 1.3 times the sum of the covalent radii, which at a saddle can be a mere contact. A slab's gap and edges are those of the whole thin slab at its k-points, surface states and underside included, so they aren't the material's own. Those points omit Γ, so they can overstate even the slab's gap, and serve only to compare states. Where a molecule has no bound empty level, its LUMO is a state of its box. The dipole is the whole cell's, and is positive where its positive end is on top. Bader's charges are from VASP's smooth valence density, in basins that critic2 found, and in tests lay up to 0.23 e from those of our DFT code (about 6% of Si's, and 10% of H's). ", "each": [{"state": "the surface", "formula": "Ga₅₀P₅₀H₂₄", "forms_relaxed_by_dft": 1, "gap_eV": {"r²SCAN+rVV10": 1.49, "HSE06-D3(BJ)": 1.94}, "band_edges_from_the_vacuum_eV": {"r²SCAN+rVV10": {"highest_filled": -4.89, "lowest_empty": -3.41}, "HSE06-D3(BJ)": {"highest_filled": -5.05, "lowest_empty": -3.11}}, "dipole_e_Å": -0.3}, {"state": "InCH₃ in the gas", "formula": "InCH₃", "bonded_neighbours_Å": {"In1": "C2 2.24", "C2": "H4 1.10, H5 1.10, H3 1.10, In1 2.24"}, "bader_charges_e": {"In1": 0.51, "C2": -0.32}, "homo_lumo_gap_eV": {"r²SCAN+rVV10": 2.74, "HSE06-D3(BJ)": 3.21}}, {"state": "InCH₃ on the surface", "formula": "Ga₅₀InP₅₀CH₂₇", "forms_relaxed_by_dft": 8, "bonded_neighbours_Å": {"In125": "C126 2.16, Ga16 2.61, Ga15 2.67", "C126": "H128 1.09, H129 1.09, H127 1.09, In125 2.16"}, "bader_charges_e": {"In125": 0.58, "C126": -0.33}, "gap_eV": {"r²SCAN+rVV10": 1.4, "HSE06-D3(BJ)": 1.79}, "band_edges_from_the_vacuum_eV": {"r²SCAN+rVV10": {"highest_filled": -4.79, "lowest_empty": -3.39}, "HSE06-D3(BJ)": {"highest_filled": -4.92, "lowest_empty": -3.13}}, "dipole_e_Å": -0.17, "positions_Å": "Ga15 9.38 9.52 13.76; Ga16 13.23 9.66 13.84; In125 11.32 9.15 15.55; C126 11.44 8.56 17.62; H127 11.66 7.49 17.65; H128 12.23 9.10 18.13; H129 10.48 8.74 18.11"}]}, "notes_on_the_results": {"doubts": ["With the molecule on it, the slab's own Ga15–Ga16 parted, so the adsorption energy includes that opening."]}, "run_times": ["relaxations with the learned potential PET-MAD and D3(BJ) (129 atoms): 546 s on 8 vCPUs (Intel Xeon).", "r²SCAN+rVV10 relaxation in VASP, with the learned potential PET-MAD choosing the steps, 10 runs (124 to 129 atoms): 2,413 to 23,371 s each on 32 vCPUs (AMD EPYC, Intel Xeon).", "r²SCAN+rVV10 single point in VASP, after a rough start in RPBE, 9 runs (124 to 129 atoms): 673 to 2,298 s each on 32 vCPUs (AMD EPYC, Intel Xeon).", "rev-vdW-DF2 single point in VASP, after a rough start in RPBE, 2 runs (124 to 129 atoms): 846 to 934 s each on 16 vCPUs (AMD EPYC, Intel Xeon).", "RPBE single point in VASP, after a rough start in RPBE, 2 runs (124 to 129 atoms): 687 to 747 s each on 16 vCPUs (AMD EPYC, Intel Xeon).", "HSE06-D3(BJ) single point in VASP, after a rough start in RPBE, 2 runs (124 to 129 atoms): 3,545 to 4,905 s each on 32 vCPUs (AMD EPYC, Intel Xeon).", "r²SCAN+rVV10 relaxation of a molecule in VASP, with the learned potential PET-MAD choosing the steps (5 atoms): 297 s on 8 vCPUs (Intel Xeon).", "r²SCAN+rVV10 single point of a molecule in VASP, after a rough start in RPBE (5 atoms): 162 s on 8 vCPUs (AMD EPYC).", "rev-vdW-DF2 single point of a molecule in VASP, after a rough start in RPBE (5 atoms): 130 s on 8 vCPUs (AMD EPYC).", "RPBE single point of a molecule in VASP, after a rough start in RPBE (5 atoms): 64 s on 8 vCPUs (AMD EPYC).", "HSE06-D3(BJ) single point of a molecule in VASP, after a rough start in RPBE (5 atoms): 86 s on 8 vCPUs (AMD EPYC)."]}